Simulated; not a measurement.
{"formula": "BaNi(PO4)2", "space_group": "P-3", "property": "orbital make-up of the electronic states", "method": {"name": "r²SCAN+U (U = 2.4 eV on Ni), with Löwdin's projections of the states", "program": "our DFT code", "known_error": "In our tests on eleven compounds of Cr to Ni, VASP's U, which acts on other orbitals than our DFT code's, gave the d states 1 to 9 points more of the valence edge, in one made the lowest empty state another band's, and moved the d states' centre up by up to 0.4 eV and the anion's p down by up to 0.6 in the five where those were compared, while another choice of orbitals often changes a share by 10 to 60% of itself."}, "notes": ["Our DFT code projects the states on free atoms' orbitals, made orthogonal by Löwdin's method, and our own script averages over energy, so counts and shares are approximate.", "A shell's centre is the mean energy of the middle 80% of its filled states, over all its element's atoms, and its marks are the means around their 10% and 90% points. Its count includes its share of the bonds, so a formally empty shell has one too.", "What a shell has below the lowest energy that is counted, as in the 2s bands of N, O and F, is left out, so its count can be short.", "Energies are from the valence-band top, and states are counted down to −12 eV, or −17 for Ba 5p. A shell may have gaps between its marks, so its centre is a mean and needn't be a level. Weight in a distant band can pull a mark far out, and the centre too.", "The U lowers the filled states of the shell that it acts on and raises the empty ones, so these figures depend on its size.", "The shares of the highest filled and the lowest empty state are means over any states that are degenerate with them. Those within 0.3 eV can differ, since a flatter band nearby can outweigh that state.", "The rest of the states lies in shells that aren't named, such as most elements' outer s, or in no orbital, as between the atoms. Most metals' empty p shells aren't projected on, so their neighbours' counts and shares take in part of that weight.", "The empty d shell of Ba is projected on for the shares, and not for the counts.", "The d shell of Ba is wide enough to take in part of the neighbours' states, so its weight in the filled states can be too high.", "These states are calculated without spin–orbit coupling, which would split Ba 5p.", "The remaining notes are on the crystal's structure and ground state.", "In a compound of low-spin Fe, Co or Ni without moments, the gap in r²SCAN+U can be too wide as well as too narrow."], "caution": "The crystal's structure or ground state is in some doubt; see the notes after the results.", "structure": {"cell": {"a": 4.729, "c": 7.613}, "sites": [["Ba", "1a", 0, 0, 0], ["Ni", "1b", 0, 0, 0.5], ["P", "2d", "1/3", "2/3", 0.2959], ["O", "2d", "1/3", "2/3", 0.0956], ["O", "6g", 0.0427, 0.3326, 0.3522]], "relaxed_in": "r²SCAN+U (U = 2.4 eV on Ni)", "starting_structure": "a calculated one from the Alexandria database"}, "values": {"filled_shells": {"Ba 5p": {"electrons_per_atom": 6.0, "centre_eV": -9.8, "lower_mark_eV": -9.9, "upper_mark_eV": -8.7}, "Ni 3d": {"electrons_per_atom": 7.9, "centre_eV": -3.75, "lower_mark_eV": -6.0, "upper_mark_eV": -1.4}, "P 3p": {"electrons_per_atom": 1.0, "centre_eV": -4.7, "lower_mark_eV": -6.6, "upper_mark_eV": -2.1}, "O 2p": {"electrons_per_atom": 5.0, "centre_eV": -2.56, "lower_mark_eV": -6.5, "upper_mark_eV": -0.3}}, "shares_within_0.3_eV_of_the_valence_band_top_percent": {"O 2p": 93, "Ni 3d": 4, "Ba 5d": 1, "the rest": 2}, "shares_within_0.3_eV_of_the_conduction_band_bottom_percent": {"Ni 3d": 48, "O 2p": 45, "P 3p": 1, "the rest": 6}, "shares_of_the_highest_filled_state_percent": {"O 2p": 95, "Ni 3d": 3, "the rest": 1}, "shares_of_the_lowest_empty_state_percent": {"Ni 3d": 50, "O 2p": 41, "P 3p": 2, "Ba 5d": 1, "the rest": 6}}, "ground_state": {"method": "r²SCAN+U", "program": "our DFT code", "energy_above_hull_meV_per_atom": 119, "magnetic_order": "none", "kind_of_order_is_decided_in_this_method": false}, "notes_on_the_results": {"notes": ["The highest energy at which Ba 5p holds most of the states is −9.70 eV, and the next band begins 1.05 eV above that.", "The remaining notes are on the crystal's structure and ground state.", "A rougher run with a net moment of 2 μB held in the primitive cell lay 105 meV per atom lower, so a state with moments probably lies lower."]}, "run_times": {"this_property": ["Our DFT code, r²SCAN+U single point with density of states, 2 runs (12 atoms, 144 k-points, 1,568-point k-mesh for the density of states): 17 s each on 16 vCPUs (AMD EPYC).", "Of these, the runs added for the analysis of the shells (methods run: r²SCAN+U) used 4.5 vCPU-minutes.", "Of these, the runs added for the analysis of the band edges (methods run: r²SCAN+U) used 4.5 vCPU-minutes.", "A calculation may also rest on runs that weren't added for it."]}}